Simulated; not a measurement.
{"formula": "AgGaMo2O8", "space_group": "P-3m1", "property": "electric field gradients and quadrupole couplings", "method": {"name": "r²SCAN", "program": "dft", "known_error": "In our tests on 74 crystals, 83 quadrupole couplings of various elements lay typically 10% from the measured ones, and within 25% four times in five, though small ones can be far off."}, "notes": ["The gradients are for atoms at rest. Vzz is the tensor's principal value of largest size. A coupling is the size of eQVzz/h, for the isotope's tabulated quadrupole moment Q (Stone, IAEA, INDC(NDS)-0833, 2021). A site's number counts its element's sites in the structure's order.", "The remaining notes are on the crystal's structure and ground state.", "r²SCAN puts Cu's and Ag's filled d levels too high, so such a compound's gap is typically 0.8 to 1.5 eV too narrow, and can close."], "structure": {"cell": {"a": 5.637, "c": 6.365}, "sites": [["Ag", "1a", 0, 0, 0], ["Ga", "1b", 0, 0, 0.5], ["Mo", "2d", "1/3", "2/3", 0.2273], ["O", "2d", "1/3", "2/3", 0.9581], ["O", "6i", 0.1598, 0.8402, 0.3153]], "relaxed_in": "r²SCAN", "starting_structure": "a calculated one from the Alexandria database"}, "values": {"sites": {"Ag": {"Vzz_1e21_V_per_m2": -6.67, "asymmetry": 0.0}, "Ga": {"Vzz_1e21_V_per_m2": -0.57, "asymmetry": 0.0, "Vzz_axis": "along c", "isotope": "69Ga", "quadrupole_coupling_size_MHz": 2.35, "highest_NQR_line_MHz": 1.18}, "Mo": {"Vzz_1e21_V_per_m2": 1.92, "asymmetry": 0.0, "isotope": "95Mo", "quadrupole_coupling_size_MHz": 1.02, "highest_NQR_line_MHz": 0.306}, "O1": {"Vzz_1e21_V_per_m2": 1.08, "asymmetry": 0.0, "isotope": "17O", "quadrupole_coupling_size_MHz": 0.668, "highest_NQR_line_MHz": 0.2}, "O2": {"Vzz_1e21_V_per_m2": 5.21, "asymmetry": 0.1, "isotope": "17O", "quadrupole_coupling_size_MHz": 3.22, "highest_NQR_line_MHz": 0.965}}}, "ground_state": {"method": "r²SCAN", "program": "dft", "energy_above_hull_meV_per_atom": 26, "magnetic_order": "none"}, "notes_on_the_results": {"notes": ["By Löwdin's projections, Ga's p orbital along the axis of Vzz holds 0.46 electrons, and the two across it 0.42 each on average. These counts move charge from anions to cations, so they compare only between sites with like neighbours, and to about 0.03 electron. In our tests an imbalance of under 0.2 electron followed the gradient poorly."]}, "run_times": {"this_property": ["r²SCAN single point with electric field gradients (12 atoms, 288 k-points): 13 s on 4 vCPUs (AMD EPYC).", "r²SCAN single point (12 atoms, 288 k-points): 15 s on 4 vCPUs (AMD EPYC).", "Together these used 1.9 vCPU-minutes."]}}